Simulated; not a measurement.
{"formula": "AlAs", "space_group": "F-43m", "property": "point defect", "of": {"defect": "Mg on Al's site"}, "method": {"name": "DD-RSH-CAM supercell at one k-point, with the atoms relaxed from where r²SCAN left them after a search in PBEsol, and corrected for its size, with r²SCAN's changes of energy in a larger supercell of 128 atoms", "program": "VASP 6.6.1, with our DFT code for the band gap and the permittivities, and pydefect 0.10.1 for the correction", "known_error": "Four deep acceptors' levels were 0.4 to 1.2 eV deeper than measured; those tests had no larger supercell and no relaxation in the hybrid."}, "notes": ["Charges from +1 to −1 were calculated, in a supercell of 54 atoms whose images lie 12.0 Å apart. There, at one mean-value k-point, away from Γ, VASP relaxed six defect structures with PBEsol, and then, with r²SCAN, the best at each charge that the defect held. A relaxation stops, often at its first step in the second functional, once it is predicted to gain under 4 meV more in the first or 8 meV in the second, and that gain is counted. One that runs out of steps may have up to 50 meV left. The size correction (after Kumagai and Oba) uses a static permittivity of 10.2.", "The remaining notes are on the crystal's structure and ground state.", "The gap in r²SCAN is typically 20 to 30% too narrow, by our tests."], "caution": "Some of these results are doubtful; see the notes after them.", "values": {"stable_charges": null, "transition_levels": null}, "structure": {"cell": {"a": 5.678}, "sites": [["Al", "4a", 0, 0, 0], ["As", "4c", 0.25, 0.25, 0.25]], "relaxed_in": "r²SCAN", "starting_structure": "a measured one from the Crystallography Open Database"}, "ground_state": {"method": "r²SCAN", "program": "our DFT code", "energy_above_hull_meV_per_atom": 0, "magnetic_order": "none"}, "notes_on_the_results": {"notes": ["VASP then relaxed the perfect cell and two of the defect's structures in DD-RSH-CAM, on the same lattice. The perfect cell's atoms hardly moved. The valence-band top is the perfect cell's highest level, moved by r²SCAN's step from its k-point to the true top, and the gap of 2.2 eV is DD-RSH-CAM's by our DFT code. DD-RSH-CAM's share of exact exchange falls from 100% at short range to 12% at long range, which is the inverse of the crystal's electronic permittivity, and is half way between at 0.4 Å.", "With r²SCAN, VASP also relaxed the states that are stable or nearly so in a larger supercell, of 128 atoms whose images lie 16.1 Å apart, and corrected them likewise. That changed their energies by +0.12 eV at 0 and −0.04 eV at −1. DD-RSH-CAM wasn't run in that cell, and its energies at those charges are given the same changes. A still larger cell might move a level by up to as much again, either way.", "Its levels in DD-RSH-CAM aren't settled, since at a charge of 0 a carrier has a wide orbital, which in so small a cell gains up to 0.2 eV too much by exchange with itself.", "Counting from the valence-band top, the study from r²SCAN's energies, in HSE06's gap of 2.1 eV, has (0/−1) at 0.31 eV. That puts (0/−1) 1.79 eV below HSE06's conduction-band bottom. That study's energy at a charge of 0 isn't plain r²SCAN's, whose self-interaction tends to spread a carrier. The trapped hole's energy is taken from its orbital, as calculated in the same structure without that carrier.", "These further numbers aren't settled. By DD-RSH-CAM's own states, at 0 and −1, (0/−1) lies 0.32 eV above the valence-band top. The energy of so spread a hole depends on the cell. At its one k-point, the perfect crystal's highest filled level lies 0.07 eV below the valence-band top, and the hole gains up to 0.21 eV by exchange with itself."]}, "run_times": {"this_property": ["Our DFT code, r²SCAN DFPT permittivity and Born charges with their ground state (2 atoms, 7×7×7 k-mesh, 7×7×7 k-mesh for the density and further k-points of its own for the field's response): 5 s on 4 vCPUs (Intel Xeon 6975P-C).", "Our DFT code, RPA@r²SCAN dielectric matrix at one q-point with its ground state (2 atoms, 2×2×2 k-mesh, 411 empty bands, 150 eV screening cutoff): 2 s on 4 vCPUs (AMD EPYC).", "Our DFT code, DD-RSH-CAM single point (2 atoms, 6×6×6 k-mesh): 5 s on 16 vCPUs (AMD EPYC).", "Our DFT code, DD-RSH-CAM's screened stand-in single point with band energies (2 atoms, 6×6×6 k-mesh, bands at 1 k-point): 7 s on 16 vCPUs (AMD EPYC).", "Our DFT code, r²SCAN single point (2 atoms, 6×6×6 k-mesh): 4 s on 4 vCPUs (AMD EPYC).", "Our DFT code, HSE06 single point with band energies (2 atoms, 6×6×6 k-mesh, bands at 1 k-point): 5 s on 16 vCPUs (AMD EPYC).", "Our DFT code, r²SCAN single point with band energies (2 atoms, 7×7×7 k-mesh, bands at 4 k-points): 5 s on 4 vCPUs (AMD EPYC).", "Our DFT code, r²SCAN DFPT Γ-point phonons, permittivity and Born charges with their ground state (2 atoms, 7×7×7 k-mesh, 7×7×7 k-mesh for the density and further k-points of its own for the field's response): 6 s on 4 vCPUs (AMD EPYC).", "pydefect, finite-size charge corrections, 11 runs: 2 s each on 4 vCPUs (Intel Xeon), summing to 22 s.", "Its runs, timed or not, include those on the perfect crystal, and the semilocal search for the defect's structures."]}}